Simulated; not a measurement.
{"formula": "Ba3Mg4Zn4", "space_group": "Immm", "property": "relaxed structure and formation energy", "method": {"name": "r²SCAN", "program": "dft", "known_error": "On alloys and other crystals with few anions or none in our tests, it missed measured formation enthalpies by 0.05 eV per atom and volumes by 1.5% on average. Its competing phases and elements may have used any of our builds. Put on one zero, their energies agreed within 0.13 meV per atom in nine of ten, but about one magnetic run in fifty ended in another state."}, "notes": ["A learned potential took the relaxation's first steps, and DFT finished it. No distortion of lower symmetry was looked for, except any that an order of spins or orbitals brings, so the crystal may be unstable against one.", "The hull is built from a list of measured and predicted phases of these elements, in the same method. Most of those were relaxed by a learned potential and then loosely by DFT, which in a few left the potential's cell as it was.", "The states at the Fermi level are averaged over about 0.1 eV.", "A label such as Ba1 counts that element's sites, in the structure's order.", "The formation energy is relative to bcc Ba, hcp Mg and hcp Zn.", "Our list of phases has no other structure of this formula, so none was compared."], "values": {"formation_energy_eV_per_atom": -0.112, "energy_above_hull_meV_per_atom": 56, "cohesive_energy_eV_per_atom": 1.83, "band_gap_eV": 0.0, "states_at_fermi_level_per_eV_per_atom": 0.72, "unenhanced_sommerfeld_coefficient_mJ_per_K2_per_mol_of_atoms": 1.69, "density_g_per_cm3": 4.1, "volume_Å3_per_atom": 28.35, "magnetic_order": "none", "dimensions_of_bonding": 3, "is_polar": false, "nearest_neighbours_Å": {"Mg–Zn": 2.91, "Ba–Zn": 3.39}, "neighbours": {"Ba1": "6 Zn (4 at 3.53 and 2 at 3.56 Å) and 8 Mg at 4.01 Å", "Ba2": "6 Zn (4 at 3.39 and 2 at 3.42 Å), 6 Mg (2 at 3.57 and 4 at 3.63 Å) and 1 Ba at 3.81 Å", "Mg": "4 Zn (2 at 2.91, 1 at 3.04 and 1 at 3.05 Å), 3 Mg (1 at 3.14 and 2 at 3.41 Å) and 5 Ba (1 at 3.57, 2 at 3.63 and 2 at 4.01 Å)", "Zn1": "2 Mg at 3.05 Å, 1 Zn at 3.10 Å and 6 Ba (4 at 3.39 and 2 at 3.53 Å)", "Zn2": "6 Mg (4 at 2.91 and 2 at 3.04 Å) and 3 Ba (2 at 3.42 and 1 at 3.56 Å)"}, "lowest_mixture_of_other_formulas": [{"formula": "BaMg2", "space_group": "P6_3/mmc", "share_of_atoms": 0.545, "formation_energy_eV_per_atom": -0.097, "structure_is_from": "the Materials Project"}, {"formula": "BaZn5", "space_group": "Cmcm", "share_of_atoms": 0.39, "formation_energy_eV_per_atom": -0.26, "structure_is_from": "the Materials Project"}, {"formula": "Ba2Zn3", "space_group": "Immm", "share_of_atoms": 0.065, "formation_energy_eV_per_atom": -0.215, "structure_is_from": "Alexandria"}], "energy_above_that_mixture_meV_per_atom": 56}, "structure": {"cell": {"a": 4.681, "b": 8.369, "c": 15.92}, "sites": [["Ba", "2a", 0, 0, 0], ["Ba", "4j", 0.5, 0, 0.3803], ["Mg", "8l", 0, 0.3124, 0.3208], ["Zn", "4h", 0, 0.185, 0.5], ["Zn", "4i", 0, 0, 0.2238]], "relaxed_in": "r²SCAN", "before_relaxation": {"source": "a calculated one from the Alexandria database", "space_group": "Immm", "cell": {"a": 4.676, "b": 8.422, "c": 16.136}, "sites": [["Ba", "2a", 0, 0, 0], ["Ba", "4j", 0.5, 0, 0.3792], ["Mg", "8l", 0, 0.3122, 0.3221], ["Zn", "4h", 0, 0.187, 0.5], ["Zn", "4i", 0, 0, 0.2236]]}}, "notes_on_the_results": {"notes": ["The relaxed crystal is itself among the listed phases, one from Alexandria.", "No lower state came from starting with parallel spins."]}, "run_times": {"relaxation_and_ground_state": ["The learned potential PET-MAD, first guess at the structure, which DFT may not use (11 atoms): 13 s on 4 vCPUs (AMD EPYC).", "r²SCAN single point, 5 runs (11 atoms): from 11 s (120 k-points, light settings) to 32 s (45 k-points, spin-polarised) on 4 vCPUs (AMD EPYC), summing to 2.0 min.", "r²SCAN relaxation (11 atoms, 135 k-points, 5 steps): 11 s on 16 vCPUs (AMD EPYC).", "r²SCAN single point with band energies (11 atoms, 135 k-points, bands at 135 k-points): 19 s on 16 vCPUs (AMD EPYC).", "Together these used 17 vCPU-minutes."]}}